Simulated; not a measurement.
{"formula": "Pd2Si", "space_group": "P-62m", "property": "relaxed structure and ground state", "method": {"name": "r²SCAN", "program": "VASP 6.6.1", "in_general": "The crystal is relaxed with density functional theory in VASP, a plane-wave PAW code, using r²SCAN, a meta-GGA functional, with spin. DFT starts from a learned potential's guess (PET-MAD or PET-OMat) where that lies near the starting structure, and from the starting structure too where the guess goes far. A few collinear magnetic orders are tried wherever a moment survives, and the relaxation keeps the starting symmetry unless such an order lowers it. All this is at 0 K, for perfectly ordered crystals, without zero-point energy, spin–orbit coupling, a Hubbard U or long-range dispersion forces. VASP gives the energies, forces and stresses, and our own optimiser moves the atoms and the cell, with the stress corrected for the finite cutoff."}, "values": {"volume_Å3_per_atom": 14.13, "density_g_per_cm3": 9.44, "formation_energy_eV_per_atom": -0.68, "cohesive_energy_eV_per_atom": 4.97, "band_gap_eV": 0.0, "magnetic_order": "none"}, "structure": {"cell": {"a": 6.46, "c": 3.518}, "sites": [["Pd", "3f", 0.3937, 0, 0], ["Pd", "3g", 0.7356, 0, 0.5], ["Si", "1a", 0, 0, 0], ["Si", "2d", "1/3", "2/3", 0.5]], "relaxed_in": "r²SCAN", "starting_structure": "a measured one from the Crystallography Open Database", "before_relaxation": {"space_group": "P-62m", "cell": {"a": 6.496, "c": 3.433}, "sites": [["Pd", "3f", 0.3938, 0, 0], ["Pd", "3g", 0.7364, 0, 0.5], ["Si", "1a", 0, 0, 0], ["Si", "2d", "1/3", "2/3", 0.5]]}}, "measured": ["Measured at an unlisted temperature: a = 6.496 Å and c = 3.433 Å (Acta Chemica Scandinavica 20, 2381, 1966; COD 9017376). The relaxed volume is 1.3% larger. In the measured cell, the relaxed fractional coordinates put every atom within 0.01 Å of its measured place."], "notes_on_the_results": {"notes": ["Relaxed Pd₂Si: space group P-62m, 9 atoms in the primitive cell, 14.13 Å³ per atom, 9.44 g/cm³", "Neighbours: Pd1 has 5 Si (1 at 2.54 and 4 at 2.65 Å) and 6 Pd (2 at 2.82 and 4 at 2.85 Å). Pd2 has 4 Si (2 at 2.41 and 2 at 2.45 Å) and 8 Pd (2 at 2.82, 4 at 2.85 and 2 at 2.96 Å) [distorted cuboctahedron]. Si1 has 9 Pd (6 at 2.45 and 3 at 2.54 Å) [tricapped trigonal prism]. Si2 has 9 Pd (3 at 2.41 and 6 at 2.65 Å). The shortest Si–Si distance is 3.52 Å.", "Formation energy: −0.680 eV per atom, from fcc Pd (space group Fm-3m, ferromagnetic in r²SCAN, unlike the real metal; the moments lower it by about 10 meV per atom) and Si (space group Fd-3m).", "Cohesive energy: 4.97 eV per atom, from free atoms. The elements' own are Pd 4.09, Si 4.67.", "Magnetism: no moments. No lower state came from starting with parallel spins.", "Band gap (r²SCAN): none, so it is a metal. Its electrons could fill whole bands, but these overlap the next by at least 1.75 eV. The density of states at the Fermi level, averaged over about 0.1 eV, is 0.20 per eV per atom."]}, "run_times": {"this_calculation": ["VASP, r²SCAN single point, 4 runs (9 atoms): from 66 s (225 k-points, light settings) to 3.0 min (432 k-points) on 4 vCPUs (Intel Xeon), summing to 8.7 min.", "The learned potential PET-OMat, finite-difference Hessian to precondition DFT's relaxation, 2 runs (9 atoms): 11 to 12 s each on 4 vCPUs (AMD EPYC).", "VASP, r²SCAN relaxation, 2 runs (9 atoms): 3.8 min (225 k-points, 2 steps) and 4.5 min (432 k-points, 3 steps) on 16 vCPUs (AMD EPYC).", "VASP, r²SCAN single point with band energies (9 atoms, 396 k-points, bands at 98 k-points): 2.9 min on 16 vCPUs (AMD EPYC).", "Together these used 3.6 vCPU-hours."]}}